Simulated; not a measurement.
{"title": "HF breaking the Si–O back bond of (*O)₃Si(OH), with H₂O as the proton's relay, on α-cristobalite SiO₂(101) with 4.9 single silanols per nm²", "sort": "cleavage of a back bond", "process": "chemical etching, by neutral molecules or atoms in a vacuum, with no ions, light or solvent", "equation": "(*O)₃Si(OH) + HF(g) + H₂O(g) → (*O)₂SiF(OH) + *OH + H₂O(g)", "notation": "A star marks an atom that is bound to the rest of the solid, a dot a dangling bond, and (g) one molecule or atom in the gas.", "surface": "α-cristobalite SiO₂(101) with 4.9 single silanols per nm².", "molecules": ["HF, hydrogen fluoride", "H₂O, water"], "series": [{"series": "A molecule breaks one of a surface atom's bonds (the proton's relay: H₂O; the surface: α-cristobalite SiO₂(101) with 4.9 single silanols per nm²; the site: 1; the bond: to *O (a back bond); the atom's end groups: (OH); the atom's bonds to the solid: 3)", "what_changes": "the etchant", "here": "HF"}, {"series": "A molecule breaks one of a surface atom's bonds (the etchant: HF; the surface: α-cristobalite SiO₂(101) with 4.9 single silanols per nm²; the site: 1; the bond: to *O (a back bond); the atom's end groups: (OH); the atom's bonds to the solid: 3)", "what_changes": "the proton's relay", "here": "H₂O"}, {"series": "A molecule breaks one of a surface atom's bonds (the etchant: HF; the proton's relay: H₂O; the surface: α-cristobalite SiO₂(101) with 4.9 single silanols per nm²; the site: 1; the bond: to *O (a back bond); the atom's bonds to the solid: 3)", "what_changes": "the atom's end groups", "here": "(OH)"}, {"series": "A molecule breaks one of a surface atom's bonds (the etchant: HF; the proton's relay: H₂O; the atom's end groups: (OH); the atom's bonds to the solid: 3; the kind of bond: one to the solid)", "what_changes": "the surface and its site, and where an atom has unlike bonds the one that breaks", "here": "α-cristobalite SiO₂(101) with 4.9 single silanols per nm²; site 1; (*O)₃Si(OH); bond to *O (a back bond)"}], "method": {"slab": "The slab was cut from the bulk crystal, with two sheets of tetrahedra. Its lowest layers are held at the bulk's places, and their cut bonds are capped with H. Its top was annealed with the learned potential PET-MAD-S 1.6, and r²SCAN+rVV10 then chose among several forms. For this record DFT relaxed all but the 40 held atoms of the slab's 112 (Si₃₂H₁₆O₆₄), in a periodic cell of 12.86 by 12.86 Å at 99° (1.63 nm²) that is 25 Å high.", "dft": "Plane-wave PAW DFT, with a cutoff of 570 eV (around which the plane waves fade out), the Γ point alone, Gaussian smearing of 0.01 eV and a dipole correction. Each gas is one molecule in a box, at the same cutoff. Structures were converged on r²SCAN+rVV10's own forces, to 0.03 eV/Å unless a doubt says otherwise, by our optimiser, in which a learned potential only chooses the next point. Each energy is then a single point with a search for lower electronic states, magnetic ones included. The values in HSE06-D3(BJ), rev-vdW-DF2, RPBE and ωB97M-V are such single points on r²SCAN+rVV10's structures, and not those methods' own minima or saddles. RPBE has no dispersion term, so can put a state that dispersion binds, as it does a large adsorbed molecule, far too high.", "search": "Paths were searched with the potential PET-MAD (PET-MAD-S 1.6, learned from r²SCAN without spin), with D3(BJ) added. From 3 choices of reacting atoms it relaxed 179 poses with the bonds half made, tried to climb from 27 of them to saddles, and drove the bonds from 16 other starts, and found 40 paths, repeats included. 8 of the lowest paths were then tried in DFT. The record gives one that runs downhill from the gas if there is one, and otherwise the lowest, preferring those without side reactions. Each saddle has a negative curvature in DFT, and was followed down on both sides. A lower path, or another reaction altogether, may exist. Any barrier between the gas and the path's start wasn't searched for in DFT. Beside those counts, a second search from 40 new starts, with another learned potential, offered DFT two further paths. The lowest product was also sought by a second search, from new starts. Adsorbed forms were then sought again, by 236 relaxations on PET-MAD, this time also keeping those in which a proton passes to a base. DFT relaxed none of the new forms. DFT also relaxed an adsorbed form that an earlier search had met on this surface, for this step or another. That gave the adsorbed complex.", "clusters": "A value “on a cluster” is the slab's in ωB97M-V, plus the named method's less ωB97M-V's on H9FO5Si2, which is cut from each structure around the reacting atoms, with H on its 5 cut bonds. A gas is its own cluster. Those runs are the DFT code's, all-electron and scalar-relativistic, with the functionals in x2c-TZVPPall with added diffuse functions, and with no counterpoise correction. CCSD(T) is on restricted Hartree–Fock orbitals, with a frozen core and frozen natural orbitals, in x2c-TZVPPall, and MP2 adds the step to x2c-QZVPPall with diffuse functions, without extrapolating. Whatever the cluster leaves out, such as most of a molecule's binding by dispersion, stays the hybrid's. As a test of the cut, the change from r²SCAN+rVV10 to ωB97M-V in the barrier differs by 0.04 eV between cluster and slab, or 4% of that value. The lowest product has a cluster of its own, around its reacting atoms and any other changed bonds, which is cut from the surface before the step too. No test of that cut is given.", "zero_point_terms": "They are harmonic, from the vibrations of 12 atoms at and around the reacting bonds, with all the others held.", "warnings": "The optimiser's points go through the program's interface for dynamics, which can warn of a trajectory's energy whenever the search jumps to an unrelated structure. A real change of electronic state at a given structure shows against its single point, and is then listed as a doubt."}, "known_errors": ["Where 17 saddles from the same search were set against experiments, mostly for small molecules on silicon and metals, r²SCAN+rVV10's energy from the gas was off by 0.38 eV on average (70% of their mean size), and too low in 16. Against seven measured activation energies of eliminations from silanes, halodisilanes and germanes in the gas, r²SCAN+rVV10 with zero-point terms was off by 0.18 eV on average (8%), and missed our mark on the changes between like reactions (0.28 eV off, or about 100% of their mean size). On those molecules ωB97M-V (7%) and CCSD(T) (5%) met our marks. The highest step of one atom's removal didn't predict the measured activation energies of eight whole etches of Si and SiO₂, and missed our mark. Three of those, all by halogens or their atoms, had a stage for which no path to a stable product was found, and the other five were off by 0.8 eV on average (about 80%).", "In a random 44 steps with a whole barrier, a harder search from another seed moved that by a mean 0.04 eV (3%), and lowered no highest saddle by over 0.05 eV, but in two it found only a barrier 0.3 or 0.5 eV (5 or 48%) higher. Of eight with a partial or stray path, it lowered one by 1.05 eV (75% of those barriers' mean). Of 11 with no barrier, it gave a saddle in one. ", "Energies are electronic ones, extrapolated to no smearing, with no zero-point, thermal or entropy terms and no spin–orbit coupling. They hold for this slab and coverage, and the slab's size wasn't varied for this case.", "A lower adsorbed form may still lie nearby. "], "reacting_bonds": {"mechanism_searched": "The reacting Si atom gains F, and the O atom from which it parts gains H. The proton goes by way of H₂O, which takes it and gives up one of its own.", "site_and_mechanism": "by a relay", "bonds_to_form": ["Si81–F113", "O115–H114", "O85–H116"], "bonds_to_break": ["F113–H114", "O115–H116", "Si81–O85"]}, "outcome": "One saddle was found on the path. The step's largest rise is from the adsorbed complex to the products apart.", "values": [{"quantity": "barrier", "definition": "The energy of the saddle less that of the adsorbed complex. The path itself starts 0.28 eV above the latter, and no barrier between those two was calculated.", "eV": {"r²SCAN+rVV10": 1.2, "CCSD(T) on a cluster": 1.28, "HSE06-D3(BJ)": 1.32, "rev-vdW-DF2": 1.21, "RPBE": 1.35, "ωB97M-V": 1.2}, "agreement": "The slab's 4 methods with dispersion span 0.12 eV, or 10% of r²SCAN+rVV10's value.", "zero_point_term_to_add_eV": {"r²SCAN+rVV10": 0.0}}, {"quantity": "saddle's energy from the gas", "definition": "The energy of the saddle less that of the reactants apart. It's negative where the saddle lies below the gas's level.", "eV": {"r²SCAN+rVV10": -0.28, "CCSD(T) on a cluster": 0.08, "HSE06-D3(BJ)": -0.06, "rev-vdW-DF2": -0.16, "RPBE": 0.65, "ωB97M-V": -0.05}, "agreement": "The slab's 4 methods with dispersion agree on the sign, and span 0.23 eV, or 82% of r²SCAN+rVV10's value. RPBE, without dispersion, has the opposite sign to r²SCAN+rVV10. CCSD(T) on a cluster has the opposite sign to r²SCAN+rVV10.", "zero_point_term_to_add_eV": {"r²SCAN+rVV10": 0.19}}, {"quantity": "reverse barrier", "definition": "The energy of the saddle less that of the path's end.", "eV": {"r²SCAN+rVV10": 0.31, "CCSD(T) on a cluster": 0.49, "HSE06-D3(BJ)": 0.37, "rev-vdW-DF2": 0.22, "RPBE": 0.24, "ωB97M-V": 0.41}, "agreement": "The slab's 4 methods with dispersion span 0.19 eV, or 61% of r²SCAN+rVV10's value.", "zero_point_term_to_add_eV": {"r²SCAN+rVV10": -0.03}}, {"quantity": "largest rise", "definition": "Each method's own largest rise from one state to a later one, between the reactants and the products, among the states that it calculated. In r²SCAN+rVV10 it's from the adsorbed complex to the products apart. In r²SCAN+rVV10 its surface after the step lies 0.44 eV above the lowest product found, so a better way to the gas may need up to that much less.", "eV": {"r²SCAN+rVV10": 1.41, "CCSD(T) on a cluster": 1.28, "HSE06-D3(BJ)": 1.43, "rev-vdW-DF2": 1.47, "RPBE": 1.36, "ωB97M-V": 1.27}, "agreement": "The slab's 4 methods with dispersion span 0.20 eV, or 14% of r²SCAN+rVV10's value.", "zero_point_term_to_add_eV": {"r²SCAN+rVV10": -0.07}}, {"quantity": "adsorption energy", "definition": "The energy of the adsorbed complex less that of the reactants apart. It's negative where the gas binds, before it reacts. Only places near the reacting sites were searched.", "eV": {"r²SCAN+rVV10": -1.48, "CCSD(T) on a cluster": -1.2, "HSE06-D3(BJ)": -1.38, "rev-vdW-DF2": -1.37, "RPBE": -0.71, "ωB97M-V": -1.25}, "agreement": "The slab's 4 methods with dispersion agree on the sign, and span 0.23 eV, or 16% of r²SCAN+rVV10's value. RPBE, without dispersion, has the same sign as r²SCAN+rVV10.", "zero_point_term_to_add_eV": {"r²SCAN+rVV10": 0.19}}, {"quantity": "reaction energy", "definition": "The energy of the products apart less that of the reactants apart. It's negative where the step releases energy. The surface after was relaxed from this path's end, and may not be in its lowest form.", "eV": {"r²SCAN+rVV10": -0.08, "CCSD(T) on a cluster": 0.04, "HSE06-D3(BJ)": 0.06, "rev-vdW-DF2": 0.1, "RPBE": 0.65, "ωB97M-V": 0.02}, "agreement": "The slab's 4 methods with dispersion disagree on the sign, and span 0.18 eV. RPBE, without dispersion, has the opposite sign to r²SCAN+rVV10. CCSD(T) on a cluster has the opposite sign to r²SCAN+rVV10.", "zero_point_term_to_add_eV": {"r²SCAN+rVV10": 0.12}}, {"quantity": "reaction energy to the lowest product found", "definition": "The same equation's energy, to the lowest product of a separate search over sites and conformers, which a learned potential proposed and DFT relaxed. No path to that product was calculated. This case's series take this value. Its route or site: by a relay. In it O57 is bonded to H116 and Si53; Si81 is bonded to F113, O85, O78 and O105; F113 is bonded to Si81; H116 is bonded to O57.", "eV": {"r²SCAN+rVV10": -0.52, "CCSD(T) on a cluster": -0.41, "HSE06-D3(BJ)": -0.38, "rev-vdW-DF2": -0.4, "RPBE": -0.12, "ωB97M-V": -0.46}, "agreement": "The slab's 4 methods with dispersion agree on the sign, and span 0.14 eV, or 27% of r²SCAN+rVV10's value. RPBE, without dispersion, has the same sign as r²SCAN+rVV10."}, {"quantity": "reaction energy before anything leaves", "definition": "The energy of the path's end less that of the reactants apart.", "eV": {"r²SCAN+rVV10": -0.59, "CCSD(T) on a cluster": -0.41, "HSE06-D3(BJ)": -0.42, "rev-vdW-DF2": -0.37, "RPBE": 0.41, "ωB97M-V": -0.46}, "agreement": "The slab's 4 methods with dispersion agree on the sign, and span 0.22 eV, or 37% of r²SCAN+rVV10's value. RPBE, without dispersion, has the opposite sign to r²SCAN+rVV10.", "zero_point_term_to_add_eV": {"r²SCAN+rVV10": 0.22}}, {"quantity": "desorption energy of what leaves", "definition": "The energy of the products apart less that of the path's end. It includes the surface's relaxation afterwards, and no barrier to it was searched for. In r²SCAN+rVV10 its surface after the step lies 0.44 eV above the lowest product found, so a better way to the gas may need up to that much less.", "eV": {"r²SCAN+rVV10": 0.51, "CCSD(T) on a cluster": 0.45, "HSE06-D3(BJ)": 0.48, "rev-vdW-DF2": 0.48, "RPBE": 0.24, "ωB97M-V": 0.47}, "agreement": "The slab's 4 methods with dispersion agree on the sign, and span 0.04 eV, or 8% of r²SCAN+rVV10's value. RPBE, without dispersion, has the same sign as r²SCAN+rVV10.", "zero_point_term_to_add_eV": {"r²SCAN+rVV10": -0.11}}], "rate_constants": {"about": "log₁₀ of rates in s⁻¹ over one saddle at one site, by harmonic transition-state theory. Each takes its method's energies, and r²SCAN+rVV10's quantum vibrations of the atoms that the zero-point terms cover, with those under 50 cm⁻¹ raised to that. The spread is that of the methods with dispersion. It isn't the whole error, since tunnelling, other paths, anharmonic motion and the other atoms' entropy are left out. None is given where a barrier is too low for the theory, or from a molecule that the method binds by under 3kT. They haven't been checked against measurements, and aren't rates of growth or etching.", "tables": [{"of": "From the adsorbed complex over the saddle. The molecule can desorb instead, so this doesn't rank gases by how readily they react. The products lie above this saddle, so the whole step can be far slower.", "rates": [{"celsius": 25, "log10_per_second": {"r²SCAN+rVV10": -8.0, "CCSD(T) on a cluster": -9.5, "HSE06-D3(BJ)": -10.1, "rev-vdW-DF2": -8.2, "RPBE": -10.7, "ωB97M-V": -8.1}, "spread_in_decades": 2.1}, {"celsius": 250, "log10_per_second": {"r²SCAN+rVV10": 0.7, "CCSD(T) on a cluster": -0.2, "HSE06-D3(BJ)": -0.5, "rev-vdW-DF2": 0.5, "RPBE": -0.8, "ωB97M-V": 0.6}, "spread_in_decades": 1.2}, {"celsius": 600, "log10_per_second": {"r²SCAN+rVV10": 5.3, "CCSD(T) on a cluster": 4.8, "HSE06-D3(BJ)": 4.6, "rev-vdW-DF2": 5.2, "RPBE": 4.4, "ωB97M-V": 5.3}, "spread_in_decades": 0.7}]}, {"of": "Backwards from the path's end over the saddle. The molecule can desorb instead, so this doesn't rank gases by how readily they react.", "rates": [{"celsius": 25, "log10_per_second": {"r²SCAN+rVV10": 7.0, "CCSD(T) on a cluster": 3.9, "HSE06-D3(BJ)": 6.0, "rev-vdW-DF2": 8.5, "RPBE": 8.2, "ωB97M-V": 5.2}, "spread_in_decades": 4.6}, {"celsius": 250, "log10_per_second": {"r²SCAN+rVV10": 8.7, "CCSD(T) on a cluster": 7.0, "HSE06-D3(BJ)": 8.2, "rev-vdW-DF2": 9.6, "RPBE": 9.4, "ωB97M-V": 7.7}, "spread_in_decades": 2.6}, {"celsius": 600, "log10_per_second": {"r²SCAN+rVV10": 9.6, "CCSD(T) on a cluster": 8.5, "HSE06-D3(BJ)": 9.2, "rev-vdW-DF2": 10.1, "RPBE": null, "ωB97M-V": 9.0}, "spread_in_decades": 1.6}]}]}, "states": {"about": "All of these are r²SCAN+rVV10's, unless a key names another method. An atom's number is its place in the cell, and a bonded neighbour is any atom within about 1.3 times the sum of the covalent radii, which at a saddle can be a mere contact. Energies count from the surface before the step, with any arriving gas far away. An imaginary wavenumber is from DFT's curvature along a direction that the optimiser's model gave, so its size is a lower limit. Stiff vibrations are the harmonic ones above 1300 cm⁻¹, of the atoms around the reacting bonds alone. A slab's gap and edges are those of the whole thin slab at its k-points, surface states and underside included, so they aren't the material's own. Where a molecule has no bound empty level, its LUMO is a state of its box. The dipole is the whole cell's, and is positive where its positive end is on top.", "in_order": [{"state": "the surface before the step", "is": "a minimum", "lengths_Å": {"Si81–O85": 1.62}, "stiff_vibrations_per_cm": [3800], "bonded_neighbours_Å": {"Si81": "O85 1.62, O78 1.62, O57 1.62, O105 1.63", "O85": "Si81 1.62, Si61 1.62"}, "bader_charges_e": {"Si81": 3.35, "O85": -1.68}, "gap_eV": {"r²SCAN+rVV10": 6.72, "HSE06-D3(BJ)": 7.77}, "band_edges_from_the_vacuum_eV": {"r²SCAN+rVV10": {"highest_filled": -8.31, "lowest_empty": -1.59}, "HSE06-D3(BJ)": {"highest_filled": -9.17, "lowest_empty": -1.4}}, "dipole_e_Å": -0.08, "angles_deg": {"Si81–O85–Si61": 141}}, {"state": "the first arriving gas", "is": "a molecule of HF", "lengths_Å": {"F113–H114": 0.92}, "stiff_vibrations_per_cm": [4095], "bonded_neighbours_Å": {"F113": "H114 0.92", "H114": "F113 0.92"}, "bader_charges_e": {"F113": -0.72, "H114": 0.72}, "homo_lumo_gap_eV": {"r²SCAN+rVV10": 9.73, "HSE06-D3(BJ)": 10.74}}, {"state": "the second arriving gas", "is": "a molecule of H₂O", "lengths_Å": {"O115–H116": 0.96}, "stiff_vibrations_per_cm": [1643, 3811, 3912], "bonded_neighbours_Å": {"O115": "H116 0.96, H117 0.96", "H116": "O115 0.96"}, "bader_charges_e": {"O115": -1.14, "H116": 0.57}, "homo_lumo_gap_eV": {"r²SCAN+rVV10": 7.22, "HSE06-D3(BJ)": 7.97}}, {"state": "the adsorbed complex", "is": "a minimum off the path, the lowest that was found with the gas whole, which may lie at another site", "energy_eV": -1.48, "lengths_Å": {"O115–H114": 2.85, "F113–H114": 1.01, "O115–H116": 0.98, "H114–O105": 1.44, "O115–H109": 1.49}, "stiff_vibrations_per_cm": [1377, 1646, 2377, 2644, 3538, 3678], "bonded_neighbours_Å": {"O105": "H109 1.03, Si81 1.63", "H109": "O105 1.03", "F113": "H114 1.01", "H114": "F113 1.01", "O115": "H117 0.97, H116 0.98", "H116": "O115 0.98"}, "bader_charges_e": {"O105": -1.5, "H109": 0.67, "F113": -0.78, "H114": 0.73, "O115": -1.22, "H116": 0.64, "sum over the atoms from the gas": -0.02}, "gap_eV": {"r²SCAN+rVV10": 6.74, "HSE06-D3(BJ)": 7.85}, "dipole_e_Å": -0.28}, {"state": "the path's start", "is": "a minimum", "energy_eV": -1.2, "lengths_Å": {"Si81–F113": 3.83, "O115–H114": 1.5, "O85–H116": 2.01, "F113–H114": 0.98, "O115–H116": 0.97, "Si81–O85": 1.64}}, {"state": "the saddle", "is": "a saddle", "energy_eV": -0.28, "lengths_Å": {"Si81–F113": 1.72, "O115–H114": 0.98, "O85–H116": 1.37, "F113–H114": 1.74, "O115–H116": 1.1, "Si81–O85": 1.77}, "angles_deg": {"H114–F113–Si81": 129, "O85–Si81–F113": 84, "F113–H114–O115": 126, "H116–O115–H114": 95, "O115–H116–O85": 171, "Si81–O85–H116": 112}, "imaginary_wavenumber_per_cm": 65, "stiff_vibrations_per_cm": [1513, 1648, 1912, 3122, 3491, 3766], "bonded_neighbours_Å": {"Si81": "O78 1.64, O105 1.67, O57 1.73, O85 1.77, F113 1.72", "O85": "Si61 1.64, Si81 1.77", "F113": "Si81 1.72", "H114": "O115 0.98", "O115": "H114 0.98, H117 1.00, H116 1.10", "H116": "O115 1.10"}, "bader_charges_e": {"Si81": 3.36, "O85": -1.61, "F113": -0.86, "H114": 0.67, "O115": -1.22, "H116": 0.66}, "gap_eV": {"r²SCAN+rVV10": 6.0, "HSE06-D3(BJ)": 7.04}, "dipole_e_Å": 0.17}, {"state": "the path's end", "is": "a minimum", "energy_eV": -0.59, "lengths_Å": {"Si81–F113": 1.58, "O115–H114": 0.96, "O85–H116": 0.98, "F113–H114": 3.19, "O115–H116": 1.72, "Si81–O85": 2.72}, "stiff_vibrations_per_cm": [1631, 3347, 3576, 3625, 3869], "bonded_neighbours_Å": {"Si81": "F113 1.58, O57 1.62, O78 1.62, O105 1.63", "O85": "H116 0.98, Si61 1.59", "F113": "Si81 1.58", "H114": "O115 0.96", "O115": "H114 0.96, H117 0.97", "H116": "O85 0.98"}, "bader_charges_e": {"Si81": 3.36, "O85": -1.5, "F113": -0.87, "H114": 0.58, "O115": -1.18, "H116": 0.66}, "gap_eV": {"r²SCAN+rVV10": 6.35, "HSE06-D3(BJ)": 7.42}, "dipole_e_Å": 0.13}, {"state": "the surface after the step", "is": "a minimum", "lengths_Å": {"Si81–F113": 1.59, "O85–H116": 0.96, "Si81–O85": 3.22}, "stiff_vibrations_per_cm": [3528, 3820], "bonded_neighbours_Å": {"Si81": "F113 1.59, O57 1.61, O78 1.61, O105 1.62", "O85": "H116 0.96, Si61 1.60", "F113": "Si81 1.59", "H116": "O85 0.96"}, "bader_charges_e": {"Si81": 3.36, "O85": -1.48, "F113": -0.87, "H116": 0.65}, "gap_eV": {"r²SCAN+rVV10": 6.57, "HSE06-D3(BJ)": 7.67}, "band_edges_from_the_vacuum_eV": {"r²SCAN+rVV10": {"highest_filled": -8.07, "lowest_empty": -1.5}, "HSE06-D3(BJ)": {"highest_filled": -8.98, "lowest_empty": -1.32}}, "dipole_e_Å": -0.01}, {"state": "the leaving gas", "is": "a molecule of H₂O", "lengths_Å": {"O115–H114": 0.96}, "stiff_vibrations_per_cm": [1642, 3811, 3915], "bonded_neighbours_Å": {"H114": "O115 0.96", "O115": "H114 0.96, H117 0.96"}, "bader_charges_e": {"H114": 0.57, "O115": -1.14}, "homo_lumo_gap_eV": {"r²SCAN+rVV10": 7.22, "HSE06-D3(BJ)": 7.97}}]}, "structures": {"about": "Positions in Å of the reacting groups and the atoms that hold them, with the vacuum along +z. The minima and saddles are r²SCAN+rVV10's. The slab is periodic in its plane, so two bonded atoms may be printed a cell apart.", "the path's start": "O57 5.28 11.19 11.58; Si61 7.38 14.04 11.86; O78 3.74 13.18 12.39; Si81 5.04 12.29 12.74; O85 6.32 13.31 12.85; O105 4.74 11.59 14.17; F113 3.18 14.15 15.53; H114 4.07 14.52 15.37; O115 5.48 14.97 15.15; H116 5.92 14.42 14.48; H117 5.69 15.89 14.91", "the saddle": "O57 5.41 11.38 11.73; Si61 7.38 13.97 11.79; O78 3.72 13.18 12.37; Si81 4.94 12.35 13.09; O85 6.42 13.32 12.94; O105 4.46 11.05 14.02; F113 4.71 13.26 14.54; H114 5.68 14.54 15.19; O115 6.60 14.77 14.93; H116 6.61 14.13 14.03; H117 6.67 15.73 14.67", "the path's end": "O57 5.30 11.13 11.75; Si61 7.44 14.26 11.77; O78 3.58 12.90 12.56; Si81 4.58 11.73 13.07; O85 6.27 13.84 12.78; O105 3.65 10.59 13.77; F113 5.52 12.10 14.28; H114 5.59 14.95 15.71; O115 6.38 15.05 15.18; H116 6.31 14.15 13.71; H117 6.41 15.99 14.91"}, "run_times": ["search for the lowest product with the learned potential PET-MAD and D3(BJ), 2 runs (114 to 117 atoms): 309 to 724 s each on 16 vCPUs (AMD EPYC, Intel Xeon).", "search for the step's paths with the learned potential PET-MAD and D3(BJ) (117 atoms): 5,182 s on 16 vCPUs (AMD EPYC).", "starts for a second search with the learned potential PET-MAD and D3(BJ) (117 atoms): 369 s on 8 vCPUs (AMD EPYC).", "searches for saddles and their ends with a learned potential, and not DFT (117 atoms): 97 s on one shared H100.", "single points on a second search's paths with the learned potential PET-MAD and D3(BJ) (117 atoms): 225 s on 4 vCPUs (AMD EPYC).", "r²SCAN+rVV10 relaxation, with the learned potential PET-MAD choosing the steps, 14 runs (112 to 117 atoms): 39 to 180 s each on 16 vCPUs (AMD EPYC, Intel Xeon).", "r²SCAN+rVV10 single point, with a search for lower electronic states, 17 runs (112 to 117 atoms): 46 to 102 s each on 16 vCPUs (AMD EPYC, Intel Xeon).", "r²SCAN+rVV10 relaxation of a molecule in the DFT code, with the learned potential PET-MAD choosing the steps, 3 runs (2 to 3 atoms): 11 to 27 s each on 8 vCPUs (AMD EPYC).", "r²SCAN+rVV10 single point of a molecule in the DFT code, with a search for lower electronic states, 3 runs (2 to 3 atoms): 12 to 27 s each on 8 vCPUs (AMD EPYC).", "r²SCAN+rVV10 search for saddles and their ends in the DFT code, with the learned potential PET-MAD choosing the steps (117 atoms): 1,475 s on 16 vCPUs (AMD EPYC).", "first guesses at the step's saddles with the learned potential PET-MAD and D3(BJ) (114 atoms): 428 s on 16 vCPUs (Intel Xeon).", "relaxations with a learned potential, and not DFT (114 atoms): 56 s on one shared H100.", "checks of the proposed structures with the learned potential PET-MAD and D3(BJ) (114 atoms): 15 s on 8 vCPUs (AMD EPYC).", "rev-vdW-DF2 single point, with a search for lower electronic states, 2 runs (112 to 114 atoms): 29 to 75 s each on 16 vCPUs (AMD EPYC).", "RPBE single point, with a search for lower electronic states, 2 runs (112 to 114 atoms): 27 to 30 s each on 16 vCPUs (AMD EPYC).", "HSE06-D3(BJ) single point, with a search for lower electronic states (114 atoms): 13 s on one H100.", "ωB97M-V single point, with a search for lower electronic states, 2 runs (112 to 114 atoms): 26 to 28 s each on one H200.", "rev-vdW-DF2 single point of a molecule in the DFT code, with a search for lower electronic states, 3 runs (2 to 3 atoms): 9 to 20 s each on 8 vCPUs (AMD EPYC).", "RPBE single point of a molecule in the DFT code, with a search for lower electronic states, 3 runs (2 to 3 atoms): 6 to 10 s each on 8 vCPUs (AMD EPYC).", "HSE06-D3(BJ) single point of a molecule in the DFT code, with a search for lower electronic states, 3 runs (2 to 3 atoms): 12 to 21 s each on 8 vCPUs (AMD EPYC).", "ωB97M-V single point of a molecule in the DFT code, with a search for lower electronic states, 3 runs (2 to 3 atoms): 30 to 55 s each on 8 vCPUs (AMD EPYC).", "HSE06-D3(BJ) single point, with a search for lower electronic states (112 atoms): 16 s on one H200.", "rev-vdW-DF2 single points on 4 structures in the DFT code, with a search for lower electronic states (117 atoms): 197 s on 16 vCPUs (AMD EPYC).", "RPBE single points on 4 structures in the DFT code, with a search for lower electronic states (117 atoms): 92 s on 16 vCPUs (AMD EPYC).", "HSE06-D3(BJ) single points on 4 structures in the DFT code, with a search for lower electronic states (117 atoms): 53 s on one H100.", "ωB97M-V single points on 4 structures in the DFT code, with a search for lower electronic states (117 atoms): 113 s on one H100.", "r²SCAN+rVV10 force constants by finite differences in the DFT code, 5 runs (112 to 117 atoms): 632 to 721 s each on 16 vCPUs (AMD EPYC, Intel Xeon).", "r²SCAN+rVV10 force constants by finite differences in the DFT code, 3 runs (2 to 3 atoms): 25 to 65 s each on 8 vCPUs (AMD EPYC).", "search for adsorbed complexes with the learned potential PET-MAD and D3(BJ), 2 runs (117 atoms): 1,067 to 1,097 s each on 16 vCPUs (AMD EPYC).", "single points of a molecule or a capped cluster in HSE06-D3(BJ), ωB97M-V, r²SCAN+rVV10, in a triple-zeta basis, in the DFT code, 10 runs (2 to 17 atoms): 3 to 13 s each on 8 vCPUs (AMD EPYC, AMD EPYC 9755).", "CCSD(T) of a molecule or a capped cluster in a triple-zeta basis, with MP2 in a quadruple-zeta one, in the DFT code, 7 runs (12 to 17 atoms): 31 to 111 s each on 16 vCPUs (AMD EPYC, AMD EPYC 9755, Intel Xeon).", "CCSD(T) of a molecule or a capped cluster in a triple-zeta basis, with MP2 in a quadruple-zeta one, in the DFT code, 3 runs (2 to 3 atoms): 4 s each on 8 vCPUs (AMD EPYC)."]}